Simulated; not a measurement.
{"formula": "In6SnBi", "space_group": "P4/mmm", "property": "plasma frequency and Fermi velocity", "method": {"name": "r²SCAN", "program": "The DFT code and BoltzTraP2 26.3.1", "known_error": "In our tests on 28 metals, its plasma frequencies missed the measured ones by 13% in the median and were mostly too high, most of all in the magnets Fe and FeSn, at 1.7 and 2.6 times the measured."}, "notes": ["BoltzTraP2 interpolated the bands from 4180 irreducible k-points. The sums over the Fermi surface are at 300 K, without spin–orbit coupling. The plasma frequency is Drude's, unscreened. All electrons are taken to have one mean free path λ, which isn't calculated. Correlations that make electrons heavier are left out.", "The remaining notes are on the crystal's structure and ground state.", "r²SCAN puts grey tin, the reference for Sn, about 0.1 eV per atom too far below white tin, the metal (against the real difference in Mehl et al., arXiv:2010.07168). So a metal's formation energy can be about 0.1 eV too high for each Sn atom, as our fit to measured intermetallics also finds, with a wide scatter. That changes its energy above the hull only where elemental Sn is a competing phase."], "structure": {"cell": {"a": 4.971, "c": 8.866}, "sites": [["In", "1a", 0, 0, 0], ["In", "1b", 0, 0, 0.5], ["In", "4i", 0, 0.5, 0.2439], ["Sn", "1c", 0.5, 0.5, 0], ["Bi", "1d", 0.5, 0.5, 0.5]], "relaxed_in": "r²SCAN", "starting_structure": "a calculated one from the Alexandria database"}, "values": {"plasma_frequency_eV": 7.84, "rms_fermi_velocity_1e5_m_per_s": 11.8, "resistivity_times_mean_free_path_1e-16_ohm_m2": 10.1, "lowest_plasma_frequency_eV": 7.71, "highest_plasma_frequency_eV": 8.1, "resistivity_times_mean_free_path_along_best_axis_1e-16_ohm_m2": 10.0, "resistivity_times_mean_free_path_along_worst_axis_1e-16_ohm_m2": 10.1}, "ground_state": {"method": "r²SCAN", "program": "dft", "energy_above_hull_meV_per_atom": 86, "magnetic_order": "none"}, "notes_on_the_results": {"notes": ["The plasma frequency is 7.71 eV in the ab plane and 8.10 along c, with a root mean square of 7.84. On their own k-mesh, these sums have 0.46 states per eV and atom at the Fermi level.", "The resistivity times λ is 10.0 × 10⁻¹⁶ Ω m² in the ab plane and 10.1 along c, with a harmonic mean of 10.1."]}, "run_times": {"this_property": ["r²SCAN single point with band energies, 2 runs (8 atoms, 192 k-points): 11 s (bands at 50 k-points) and 24 s (bands at 105 k-points) on 4 vCPUs (AMD EPYC).", "r²SCAN single point with band energies, 10 runs (8 atoms, 192 k-points): from 9 s (bands at 252 k-points) to 46 s (bands at 2,090 k-points) on 16 vCPUs (AMD EPYC), summing to 3.7 min.", "BoltzTraP2, band interpolation and Boltzmann transport, 5 runs (8 atoms, 5 bands): from 16 s (252 irreducible k-points) to 34 s (1,568 irreducible k-points) on 4 vCPUs (AMD EPYC), summing to 1.8 min.", "BoltzTraP2, band interpolation and Boltzmann transport (8 atoms, 5 bands, 4,180 irreducible k-points): 83 s on 32 vCPUs (Intel Xeon).", "Together these used 1.9 vCPU-hours."]}}